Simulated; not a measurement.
{"formula": "CaV2O6", "space_group": "C2/m", "property": "point defect", "of": {"defect": "interstitial H"}, "method": {"name": "DD-RSH-CAM supercell at one k-point, with the atoms held where r²SCAN left them after a search in PBEsol, and corrected for its size", "program": "VASP 6.6.1, with our DFT code for the band gap and the permittivities, and pydefect 0.10.1 for the correction", "known_error": "This sort of defect wasn't checked systematically, but donors' levels deeper than 0.1 eV were 0.4 eV from measured ones on average, and anion vacancies' 0.2 eV."}, "notes": ["Charges from +1 to −1 were calculated, in a supercell of 54 atoms whose images lie 9.5 Å apart. There, at one mean-value k-point, away from Γ, VASP relaxed eleven defect structures with PBEsol, and then, with r²SCAN, the best at each charge that the defect held. A relaxation stops, often at its first step in the second functional, once it is predicted to gain under 4 meV more in the first or 8 meV in the second, and that gain is counted. One that runs out of steps may have up to 50 meV left. The size correction (after Kumagai and Oba) uses a static permittivity of 7.4 to 17.5 by axis.", "VASP then ran DD-RSH-CAM on four of the defect's structures and on the perfect cell, with the atoms held. Those are the states that were stable in r²SCAN or might become so, and the hybrid hasn't tested any other charge. The valence-band top is the perfect cell's highest level, moved by r²SCAN's step from its k-point to the true top, and the gap of 6.4 eV is DD-RSH-CAM's by our DFT code. DD-RSH-CAM's share of exact exchange falls from 100% at short range to 27% at long range, which is the inverse of the crystal's electronic permittivity, and is half way between at 0.4 Å. Where a band edge is made of d levels whose shell isn't full, DD-RSH-CAM's gap can be far too wide: by 1 to 3 eV in the monoxides from MnO to NiO (Liu et al., 2020, J. Phys.: Condens. Matter 32, 015502). In our tests it is 0.7 eV too wide in TiO₂, whose shell is empty, and in LiCoO₂, whose cobalt has no moment, it is 6.5 eV where HSE06 gives 4.2.", "Only its likeliest places were calculated, so a lower one may have been missed. Only the nearest neighbours are listed, so longer bonds may be left out.", "The remaining notes are on the crystal's structure and ground state.", "In our tests on thirteen oxides of pentavalent V, the gap in r²SCAN was from 13% narrower than the measured one to 30% wider, and more often wider."], "caution": "Some of these results are doubtful; see the notes after them.", "structure": {"cell": {"a": 10.114, "b": 3.636, "c": 7.131, "beta": 103.5}, "sites": [["Ca", "2a", 0, 0, 0], ["V", "4i", 0.2362, 0, 0.6712], ["O", "4i", 0.0902, 0, 0.7284], ["O", "4i", 0.246, 0, 0.3964], ["O", "4i", 0.3601, 0, 0.874]], "relaxed_in": "r²SCAN", "starting_structure": "a calculated one from the Materials Project"}, "values": {"host_band_gap_eV": 6.41, "stable_charges": [1, 0], "transition_levels": [{"charges": "+1/0", "above_valence_band_eV": 2.82, "below_conduction_band_eV": 3.58}]}, "ground_state": {"method": "r²SCAN", "program": "our DFT code", "energy_above_hull_meV_per_atom": 0, "magnetic_order": "none"}, "notes_on_the_results": {"notes": ["As the Fermi level rises through the gap, the defect's charge goes from +1 to 0. (+1/0) lies 2.82 eV above the valence-band top and 3.58 eV below the conduction-band bottom. No negative state was found to be stable in the gap.", "Counting from the valence-band top, the study from r²SCAN's energies, in HSE06's gap of 4.5 eV, has (+1/0) at 2.98 eV. That puts (+1/0) 1.53 eV below HSE06's conduction-band bottom.", "At a charge of +1, it has 1 O at 0.99 Å. At a charge of 0, with one unpaired electron and 82% of the atoms' spin on one V, it has 1 O at 0.96 Å.", "At a charge of 0, DD-RSH-CAM leaves a force of 1.9 eV/Å, net of any in the perfect cell, on an atom, so that state might gain up to some tenths of an eV by relaxing.", "In r²SCAN the lowest state at a charge of −1 came from the proton's own structure, and lies 0.56 eV below the best from the other starting structures. From +1 to that state the H stays bonded to O, and the highest filled orbital then has its largest share, 35%, on one V.", "The remaining notes are on the crystal's structure and ground state.", "Only estimates put some other structures of this formula higher, so one may still be lower. They rest partly on stored DFT results in our DFT code's r²SCAN and our DFT code's r²SCAN+rVV10, shifted by a fit to the scale of our DFT code's r²SCAN, and partly on a structure that a learned potential relaxed, and DFT didn't."]}, "run_times": {"this_property": ["Our DFT code, r²SCAN DFPT permittivity and Born charges with their ground state (9 atoms, 100 k-points, 100-point k-mesh for the density and further k-points of its own for the field's response): 8 s on 16 vCPUs (AMD EPYC).", "Our DFT code, RPA@r²SCAN dielectric matrix at one q-point with its ground state (9 atoms, 9 k-points, 1,145 empty bands, 150 eV screening cutoff): 27 s on 16 vCPUs (Intel Xeon).", "Our DFT code, DD-RSH-CAM single point (9 atoms, 50 k-points): 37 s on 16 vCPUs (Intel Xeon).", "Our DFT code, DD-RSH-CAM's screened stand-in single point with band energies (9 atoms, 50 k-points, bands at 4 k-points): 39 s on 16 vCPUs (AMD EPYC).", "Our DFT code, r²SCAN single point (9 atoms, 100 k-points): 4 s on 4 vCPUs (AMD EPYC 9R45).", "Our DFT code, HSE06 single point with band energies (9 atoms, 50 k-points, bands at 4 k-points): 35 s on 16 vCPUs (AMD EPYC).", "Our DFT code, r²SCAN single point with band energies (9 atoms, 162 k-points, bands at 4 k-points): 9 s on 4 vCPUs (AMD EPYC).", "Our DFT code, r²SCAN DFPT Γ-point phonons, permittivity and Born charges with their ground state (9 atoms, 100 k-points, 100-point k-mesh for the density and further k-points of its own for the field's response): 62 s on 4 vCPUs (Intel Xeon Platinum 8488C).", "pydefect, finite-size charge corrections, 15 runs: 2 to 3 s each on 4 vCPUs (AMD EPYC), summing to 32 s.", "Its runs, timed or not, include those on the perfect crystal, and the semilocal search for the defect's structures."]}}